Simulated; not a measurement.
{"formula": "Cs3Ag2InF9", "space_group": "P-3m1", "property": "band gap", "method": {"name": "HSE06, without phonons or spin–orbit coupling", "program": "dft", "known_error": "In our tests HSE06 and r²SCAN disagreed on which magnets are half-metals, as on Co₂MnSi and Co₂FeSi, and we have no test of one spin's gap against measurement."}, "notes": ["HSE06 exaggerates a metal's splitting of the spins, and can make a half-metal of one that really has no such gap, or no moments.", "The calculation keeps the crystal's symmetry, so it could miss a gap that needs orbitals or charges to order, or atoms to pair.", "The remaining notes are on the crystal's structure and ground state.", "Without a U, r²SCAN can turn an insulating oxide or halide with moments into a metal.", "r²SCAN can give a metal moments that are too large, or that the real one lacks, and can choose the wrong order."], "caution": "The crystal's structure or ground state is in some doubt; see the notes after the results.", "values": {"band_gap_eV": 0.0, "gap_of_one_spin_eV": 4.39, "sizes_of_the_largest_moments_within_atomic_spheres_μB": {"Ag": 0.3, "F": 0.12}}, "structure": {"cell": {"a": 6.334, "c": 7.808}, "sites": [["Cs", "1a", 0, 0, 0], ["Cs", "2d", "1/3", "2/3", 0.3177], ["Ag", "2d", "1/3", "2/3", 0.8331], ["In", "1b", 0, 0, 0.5], ["F", "3e", 0.5, 0, 0], ["F", "6i", 0.156, 0.844, 0.6532]], "relaxed_in": "r²SCAN", "starting_structure": "a calculated one from the Alexandria database"}, "ground_state": {"method": "r²SCAN", "program": "dft", "energy_above_hull_meV_per_atom": 14, "band_gap_eV": 0.0, "magnetic_order": "ferromagnetic", "kind_of_order_is_decided_in_this_method": false}, "notes_on_the_results": {"notes": ["It is a half-metal in HSE06: the majority spin has a gap of 4.39 eV, with the Fermi level about 1.0 eV above the gap's lower edge.", "In r²SCAN it is a half-metal too.", "The remaining notes are on the crystal's structure and ground state.", "The magnetic order is undecided, since the lowest states are too close to rank with confidence.", "The Ag ions lie on a symmetry axis and, by a rough count from the net moment, may have their d level partly filled, and no run started from a Jahn–Teller distortion that alternates from ion to ion. So r²SCAN could have missed a gap that needs such a distortion, or an order of the orbitals or charges.", "The ground state's Fermi level lies about 0.2 eV below a gap of about 2.5 eV, with 1 hole between them for every 15 atoms."]}, "run_times": {"this_property": ["HSE06 single point (15 atoms, 72 k-points, spin-polarised): 51 s on 16 vCPUs (Intel Xeon).", "HSE06 single point (15 atoms, 72 k-points, spin-polarised): 32 s on 32 vCPUs (Intel Xeon).", "PBEsol+U single point, 6 runs (15 atoms, 18 k-points, spin-polarised): 7 to 15 s each on 4 vCPUs (Intel Xeon), summing to 76 s.", "PBEsol+U search for the lowest filling of the orbitals (15 atoms, 18 k-points, spin-polarised, light settings): 8 s on 4 vCPUs (Intel Xeon).", "Together these used 36 vCPU-minutes."]}}